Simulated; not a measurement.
{"formula": "Fe7O4(PO4)4", "space_group": "P-1", "property": "orbital make-up of the electronic states", "method": {"name": "r²SCAN+U (U = 2.5 eV on Fe), with Löwdin's projections of the states", "program": "our DFT code", "known_error": "In our tests on eleven compounds of Cr to Ni, VASP's U, which acts on other orbitals than our DFT code's, gave the d states 1 to 9 points more of the valence edge, in one made the lowest empty state another band's, and moved the d states' centre up by up to 0.4 eV and the anion's p down by up to 0.6 in the five where those were compared, while another choice of orbitals often changes a share by 10 to 60% of itself."}, "notes": ["Our DFT code projects the states on free atoms' orbitals, made orthogonal by Löwdin's method, and our own script averages over energy, so counts and shares are approximate.", "A shell's centre is the mean energy of the middle 80% of its filled states, over all its element's atoms, and its marks are the means around their 10% and 90% points. Its count includes its share of the bonds, so a formally empty shell has one too.", "What a shell has below the lowest energy that is counted, as in the 2s bands of N, O and F, is left out, so its count can be short.", "Energies are from the valence-band top, and states are counted down to −12 eV. A shell may have gaps between its marks, so its centre is a mean and needn't be a level. Weight in a distant band can pull a mark far out, and the centre too.", "The U lowers the filled states of the shell that it acts on and raises the empty ones, so these figures depend on its size.", "The shares of the highest filled and the lowest empty state are means over any states that are degenerate with them. Those within 0.3 eV can differ, since a flatter band nearby can outweigh that state.", "The rest of the states lies in shells that aren't named, such as most elements' outer s, or in no orbital, as between the atoms. Most metals' empty p shells aren't projected on, so their neighbours' counts and shares take in part of that weight.", "The remaining notes are on the crystal's structure and ground state.", "In our tests on oxides, the gap in r²SCAN with a U missed measured ones by 0.5 eV on average, and was about as often too wide as too narrow.", "r²SCAN+U can choose the wrong magnetic order, or give one to a crystal that really has none."], "structure": {"cell": {"a": 7.241, "b": 7.344, "c": 7.512, "alpha": 90.36, "beta": 91.29, "gamma": 117.91}, "sites": [["Fe", "1a", 0, 0, 0], ["Fe", "1c", 0, 0.5, 0], ["Fe", "1f", 0.5, 0, 0.5], ["Fe", "2i", 0.2407, 0.753, 0.7588], ["Fe", "2i", 0.2815, 0.2687, 0.2757], ["P", "2i", 0.0051, 0.2486, 0.627], ["P", "2i", 0.4883, 0.2522, 0.8752], ["O", "2i", -0.0056, 0.7552, 0.8663], ["O", "2i", 0.0695, 0.4416, 0.7472], ["O", "2i", 0.0606, 0.9361, 0.2489], ["O", "2i", 0.1822, 0.2797, 0.5086], ["O", "2i", 0.1893, 0.79, 0.4895], ["O", "2i", 0.3073, 0.1909, 0.0046], ["O", "2i", 0.3183, 0.7246, 0.015], ["O", "2i", 0.4132, 0.0732, 0.7385], ["O", "2i", 0.4592, 0.5513, 0.221], ["O", "2i", 0.4956, 0.2089, 0.3473]], "relaxed_in": "r²SCAN+U (U = 2.5 eV on Fe)", "starting_structure": "a calculated one from the Materials Project"}, "values": {"filled_shells": {"Fe 3d": {"electrons_per_atom": 5.7, "centre_eV": -6.05, "lower_mark_eV": -8.2, "upper_mark_eV": -2.1}, "P 3p": {"electrons_per_atom": 1.0, "centre_eV": -6.54, "lower_mark_eV": -8.4, "upper_mark_eV": -3.6}, "O 2p": {"electrons_per_atom": 5.1, "centre_eV": -4.05, "lower_mark_eV": -8.1, "upper_mark_eV": -1.6}}, "shares_within_0.3_eV_of_the_valence_band_top_percent": {"Fe 3d": 86, "O 2p": 11, "the rest": 3}, "shares_within_0.3_eV_of_the_conduction_band_bottom_percent": {"Fe 3d": 86, "O 2p": 11, "the rest": 2}, "shares_of_the_highest_filled_state_percent": {"Fe 3d": 84, "O 2p": 13, "the rest": 3}, "shares_of_the_lowest_empty_state_percent": {"Fe 3d": 86, "O 2p": 11, "the rest": 3}, "other_spins_edge_below_the_valence_band_top_eV": 0.56, "other_spins_edge_above_the_conduction_band_bottom_eV": 0.42, "top_and_bottom_have_opposite_spins": false}, "ground_state": {"method": "r²SCAN+U", "program": "our DFT code", "energy_above_hull_meV_per_atom": 16, "magnetic_order": "ferrimagnetic"}, "run_times": {"this_property": ["Our DFT code, r²SCAN+U single point with density of states (31 atoms, 4×4×4 k-mesh, 648-point k-mesh for the density of states, spin-polarised): 4.9 min on 16 vCPUs (AMD EPYC)."]}}